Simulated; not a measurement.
{"formula": "Ca2InGaS5", "space_group": "Cmc2_1", "property": "Bader charges", "method": {"name": "r²SCAN, with Bader's analysis of the density", "program": "our DFT code", "known_error": "In our tests on over 100 crystals, our DFT code's and VASP's mean charges of an element differed by 0.01 e in the median, and by about 0.3 e at most, in perchlorates, where our DFT code's match a calculation with all the electrons."}, "notes": ["Sites are numbered by element in the order of the structure's list, and are given only where an element's atoms differ by 0.05 e or more.", "A Bader charge is not an oxidation state: in a salt it's usually smaller, and in an alloy it also counts how the atoms share the space.", "Our own script averages the atoms' charges, and gives any maximum of the density on a bond between two like atoms of a non-metal or metalloid to those atoms.", "The remaining notes are on the crystal's structure and ground state.", "The gap in r²SCAN is typically 20 to 30% too narrow, by our tests."], "structure": {"cell": {"a": 3.775, "b": 17.378, "c": 11.868}, "sites": [["Ca", "4a", 0, 0.1084, 0], ["Ca", "4a", 0, 0.1234, 0.3584], ["In", "4a", 0, 0.2175, 0.6403], ["Ga", "4a", 0, 0.4418, 0.2315], ["S", "4a", 0, 0.0451, 0.6221], ["S", "4a", 0, 0.2829, 0.9905], ["S", "4a", 0, 0.3153, 0.2895], ["S", "4a", 0, 0.3603, 0.6723], ["S", "4a", 0, 0.5006, 0.3976]], "relaxed_in": "r²SCAN", "starting_structure": "a calculated one from the Alexandria database"}, "values": {"mean_charges_e": {"Ca": 1.56, "In": 1.42, "Ga": 1.3, "S": -1.17}, "charges_of_unlike_sites_e": {"S1": -1.03, "S2": -1.19, "S3": -1.08, "S4": -1.31, "S5": -1.23}, "mean_basin_volumes_Å3": {"Ca": 13.9, "In": 15.2, "Ga": 11.8, "S": 28.0}}, "ground_state": {"method": "r²SCAN", "program": "our DFT code", "energy_above_hull_meV_per_atom": 37, "magnetic_order": "none"}, "run_times": {"this_property": ["Our DFT code, r²SCAN single point with Bader charges (18 atoms, 120 k-points): 46 s on 4 vCPUs (AMD EPYC)."]}}